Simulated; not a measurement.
{"formula": "SrB2O4", "space_group": "Pbcn", "property": "infrared spectrum", "method": {"name": "r²SCAN, from the harmonic vibrations at Γ and the Born charges", "program": "dft", "known_error": "In our tests of r²SCAN on 200 measured infrared and Raman lines of 41 crystals, half of the frequencies were within 1.6% and nine in ten within 7%, soft ones worst, but no intensity was compared with a measurement."}, "notes": ["By symmetry, the optical modes are 10Ag + 11B1g + 10B2g + 11B3g, seen in Raman spectra alone; 10B1u + 9B2u + 10B3u, seen in infrared spectra alone; and 10Au, seen in neither.", "The lines are at their harmonic, transverse frequencies. Stability away from Γ wasn't calculated. Intensities are areas, averaged over directions and for a mole of the formula as it's written. A relative one has the largest as 100, and is null where symmetry forbids the line. Brackets give the direction of the field that is absorbed. Only the main shares of the kinetic energy are given. A line with no motion named may still stretch bonds.", "The remaining notes are on the crystal's structure and ground state.", "A real form can lie above another if it is made at high pressure or temperature. DFT can also misrank two forms, as r²SCAN puts rutile above anatase, and hcp Co above bcc.", "The gap in r²SCAN is typically 20 to 30% too narrow, by our tests."], "caution": "Some of these results are doubtful; see the notes after them.", "structure": {"cell": {"a": 12.033, "b": 4.343, "c": 6.583}, "sites": [["Sr", "4c", 0, 0.2382, 0.25], ["B", "8d", 0.1943, 0.3305, 0.6262], ["O", "8d", 0.091, 0.2364, 0.5944], ["O", "8d", 0.2112, 0.3503, 0.1471]], "relaxed_in": "r²SCAN", "starting_structure": "a measured one from the Crystallography Open Database"}, "values": {"infrared_active_lines": 29, "strongest_line_cm-1": 1411, "its_intensity_km_per_mol": 2466, "total_intensity_km_per_mol": 5781, "highest_polar_longitudinal_frequency_cm-1": 1586, "lines": [{"frequency_cm-1": 52, "symmetry": "B3u (∥ a)", "relative_intensity": 0, "raman_active": false, "kinetic_energy": "Sr 72%, O 26%"}, {"frequency_cm-1": 73, "symmetry": "B3g", "relative_intensity": null, "raman_active": true, "kinetic_energy": "O 69%, B 20%"}, {"frequency_cm-1": 79, "symmetry": "Ag", "relative_intensity": null, "raman_active": true, "kinetic_energy": "O 49%, Sr 34%, B 17%"}, {"frequency_cm-1": 83, "symmetry": "B1g", "relative_intensity": null, "raman_active": true, "kinetic_energy": "Sr 60%, O 31%"}, {"frequency_cm-1": 86, "symmetry": "B2u (∥ b)", "relative_intensity": 0, "raman_active": false, "kinetic_energy": "O 77%, B 22%"}, {"frequency_cm-1": 99, "symmetry": "Ag", "relative_intensity": null, "raman_active": true, "kinetic_energy": "O 64%, B 18%, Sr 18%"}, {"frequency_cm-1": 102, "symmetry": "Au", "relative_intensity": null, "raman_active": false, "kinetic_energy": "Sr 95%"}, {"frequency_cm-1": 102, "symmetry": "B1u (∥ c)", "relative_intensity": 0, "raman_active": false, "kinetic_energy": "O 71%, B 16%"}, {"frequency_cm-1": 121, "symmetry": "B3g", "relative_intensity": null, "raman_active": true, "kinetic_energy": "Sr 49%, O 40%"}, {"frequency_cm-1": 125, "symmetry": "B2g", "relative_intensity": null, "raman_active": true, "kinetic_energy": "Sr 98%"}, {"frequency_cm-1": 129, "symmetry": "B1u (∥ c)", "relative_intensity": 0, "raman_active": false, "kinetic_energy": "O 63%, B 20%, Sr 18%"}, {"frequency_cm-1": 141, "symmetry": "B3g", "relative_intensity": null, "raman_active": true, "kinetic_energy": "O 53%, Sr 32%, B 16%"}, {"frequency_cm-1": 146, "symmetry": "Au", "relative_intensity": null, "raman_active": false, "kinetic_energy": "O 89%"}, {"frequency_cm-1": 154, "symmetry": "B1g", "relative_intensity": null, "raman_active": true, "kinetic_energy": "O 86%"}, {"frequency_cm-1": 156, "symmetry": "B2u (∥ b)", "relative_intensity": 5, "raman_active": false, "kinetic_energy": "Sr 47%, O 39%"}, {"frequency_cm-1": 159, "symmetry": "Ag", "relative_intensity": null, "raman_active": true, "kinetic_energy": "Sr 46%, O 40%"}, {"frequency_cm-1": 162, "symmetry": "B2g", "relative_intensity": null, "raman_active": true, "kinetic_energy": "O 98%"}, {"frequency_cm-1": 163, "symmetry": "B3u (∥ a)", "relative_intensity": 0, "raman_active": false, "kinetic_energy": "O 94%"}, {"frequency_cm-1": 164, "symmetry": "B1g", "relative_intensity": null, "raman_active": true, "kinetic_energy": "Sr 76%, O 18%"}, {"frequency_cm-1": 185, "symmetry": "Au", "relative_intensity": null, "raman_active": false, "kinetic_energy": "O 85%"}, {"frequency_cm-1": 185, "symmetry": "B1u (∥ c)", "relative_intensity": 0, "raman_active": false, "kinetic_energy": "Sr 91%"}, {"frequency_cm-1": 190, "symmetry": "B3g", "relative_intensity": null, "raman_active": true, "kinetic_energy": "Sr 97%"}, {"frequency_cm-1": 199, "symmetry": "B3u (∥ a)", "relative_intensity": 5, "raman_active": false, "kinetic_energy": "O 53%, Sr 39%"}, {"frequency_cm-1": 200, "symmetry": "B1g", "relative_intensity": null, "raman_active": true, "kinetic_energy": "O 53%, Sr 40%"}, {"frequency_cm-1": 201, "symmetry": "B2g", "relative_intensity": null, "raman_active": true, "kinetic_energy": "O 75%, B 25%"}, {"frequency_cm-1": 209, "symmetry": "B3g", "relative_intensity": null, "raman_active": true, "kinetic_energy": "O 80%"}, {"frequency_cm-1": 221, "symmetry": "B1u (∥ c)", "relative_intensity": 5, "raman_active": false, "kinetic_energy": "O 73%, Sr 22%"}, {"frequency_cm-1": 229, "symmetry": "B1g", "relative_intensity": null, "raman_active": true, "kinetic_energy": "O 79%"}, {"frequency_cm-1": 235, "symmetry": "B3u (∥ a)", "relative_intensity": 3, "raman_active": false, "kinetic_energy": "O 59%, Sr 32%"}, {"frequency_cm-1": 251, "symmetry": "B2g", "relative_intensity": null, "raman_active": true, "kinetic_energy": "O 89%"}, {"frequency_cm-1": 256, "symmetry": "Ag", "relative_intensity": null, "raman_active": true, "kinetic_energy": "O 93%"}, {"frequency_cm-1": 291, "symmetry": "B2u (∥ b)", "relative_intensity": 0, "raman_active": false, "kinetic_energy": "O 91%"}, {"frequency_cm-1": 296, "symmetry": "Au", "relative_intensity": null, "raman_active": false, "kinetic_energy": "O 87%"}, {"frequency_cm-1": 311, "symmetry": "B3g", "relative_intensity": null, "raman_active": true, "kinetic_energy": "O 93%"}, {"frequency_cm-1": 313, "symmetry": "B1u (∥ c)", "relative_intensity": 0, "raman_active": false, "kinetic_energy": "O 89%"}, {"frequency_cm-1": 313, "symmetry": "B2u (∥ b)", "relative_intensity": 2, "raman_active": false, "kinetic_energy": "O 93%"}, {"frequency_cm-1": 315, "symmetry": "Ag", "relative_intensity": null, "raman_active": true, "kinetic_energy": "O 93%"}, {"frequency_cm-1": 373, "symmetry": "Au", "relative_intensity": null, "raman_active": false, "kinetic_energy": "O 95%"}, {"frequency_cm-1": 379, "symmetry": "B3u (∥ a)", "relative_intensity": 0, "raman_active": false, "kinetic_energy": "O 96%"}, {"frequency_cm-1": 382, "symmetry": "B2g", "relative_intensity": null, "raman_active": true, "kinetic_energy": "O 96%"}, {"frequency_cm-1": 387, "symmetry": "B1g", "relative_intensity": null, "raman_active": true, "kinetic_energy": "O 95%"}, {"frequency_cm-1": 633, "symmetry": "B2u (∥ b)", "relative_intensity": 5, "raman_active": false, "kinetic_energy": "O 69%, B 31%"}, {"frequency_cm-1": 635, "symmetry": "B3g", "relative_intensity": null, "raman_active": true, "kinetic_energy": "O 70%, B 30%"}, {"frequency_cm-1": 636, "symmetry": "Ag", "relative_intensity": null, "raman_active": true, "kinetic_energy": "O 70%, B 30%"}, {"frequency_cm-1": 638, "symmetry": "B1u (∥ c)", "relative_intensity": 0, "raman_active": false, "kinetic_energy": "O 70%, B 30%"}, {"frequency_cm-1": 669, "symmetry": "B3u (∥ a)", "relative_intensity": 0, "raman_active": false, "kinetic_energy": "B 70%, O 30%"}, {"frequency_cm-1": 670, "symmetry": "B2g", "relative_intensity": null, "raman_active": true, "kinetic_energy": "B 70%, O 30%"}, {"frequency_cm-1": 672, "symmetry": "B1g", "relative_intensity": null, "raman_active": true, "kinetic_energy": "B 58%, O 42%"}, {"frequency_cm-1": 674, "symmetry": "Au", "relative_intensity": null, "raman_active": false, "kinetic_energy": "B 56%, O 44%"}, {"frequency_cm-1": 676, "symmetry": "Ag", "relative_intensity": null, "raman_active": true, "kinetic_energy": "B 58%, O 42%"}, {"frequency_cm-1": 676, "symmetry": "B1u (∥ c)", "relative_intensity": 7, "raman_active": false, "kinetic_energy": "B 58%, O 42%"}, {"frequency_cm-1": 697, "symmetry": "B2u (∥ b)", "relative_intensity": 6, "raman_active": false, "kinetic_energy": "O 72%, B 28%"}, {"frequency_cm-1": 697, "symmetry": "B3g", "relative_intensity": null, "raman_active": true, "kinetic_energy": "O 72%, B 28%"}, {"frequency_cm-1": 712, "symmetry": "B1g", "relative_intensity": null, "raman_active": true, "kinetic_energy": "O 58%, B 42%"}, {"frequency_cm-1": 714, "symmetry": "Au", "relative_intensity": null, "raman_active": false, "kinetic_energy": "O 58%, B 42%"}, {"frequency_cm-1": 715, "symmetry": "B3u (∥ a)", "relative_intensity": 0, "raman_active": false, "kinetic_energy": "O 68%, B 32%"}, {"frequency_cm-1": 716, "symmetry": "B2g", "relative_intensity": null, "raman_active": true, "kinetic_energy": "O 69%, B 31%"}, {"frequency_cm-1": 724, "symmetry": "B1u (∥ c)", "relative_intensity": 4, "raman_active": false, "kinetic_energy": "O 69%, B 31%"}, {"frequency_cm-1": 725, "symmetry": "Ag", "relative_intensity": null, "raman_active": true, "kinetic_energy": "O 69%, B 31%"}, {"frequency_cm-1": 759, "symmetry": "B3g", "relative_intensity": null, "raman_active": true, "kinetic_energy": "B 58%, O 42%"}, {"frequency_cm-1": 761, "symmetry": "B2u (∥ b)", "relative_intensity": 0, "raman_active": false, "kinetic_energy": "B 57%, O 43%"}, {"frequency_cm-1": 1084, "symmetry": "B3u (∥ a)", "relative_intensity": 0, "raman_active": false, "kinetic_energy": "O 95%", "motion": "stretches B–O"}, {"frequency_cm-1": 1085, "symmetry": "B2g", "relative_intensity": null, "raman_active": true, "kinetic_energy": "O 96%", "motion": "stretches B–O"}, {"frequency_cm-1": 1087, "symmetry": "Au", "relative_intensity": null, "raman_active": false, "kinetic_energy": "O 98%", "motion": "stretches B–O"}, {"frequency_cm-1": 1088, "symmetry": "B1g", "relative_intensity": null, "raman_active": true, "kinetic_energy": "O 98%", "motion": "stretches B–O"}, {"frequency_cm-1": 1149, "symmetry": "B3g", "relative_intensity": null, "raman_active": true, "kinetic_energy": "B 51%, O 49%", "motion": "stretches B–O"}, {"frequency_cm-1": 1149, "symmetry": "B2u (∥ b)", "relative_intensity": 84, "raman_active": false, "kinetic_energy": "B 51%, O 49%", "motion": "stretches B–O"}, {"frequency_cm-1": 1150, "symmetry": "Ag", "relative_intensity": null, "raman_active": true, "kinetic_energy": "B 51%, O 49%", "motion": "stretches B–O"}, {"frequency_cm-1": 1150, "symmetry": "B1u (∥ c)", "relative_intensity": 0, "raman_active": false, "kinetic_energy": "B 51%, O 49%", "motion": "stretches B–O"}, {"frequency_cm-1": 1179, "symmetry": "B1g", "relative_intensity": null, "raman_active": true, "kinetic_energy": "B 89%", "motion": "stretches B–O"}, {"frequency_cm-1": 1184, "symmetry": "B3u (∥ a)", "relative_intensity": 0, "raman_active": false, "kinetic_energy": "B 86%", "motion": "stretches B–O"}, {"frequency_cm-1": 1185, "symmetry": "Au", "relative_intensity": null, "raman_active": false, "kinetic_energy": "B 89%", "motion": "stretches B–O"}, {"frequency_cm-1": 1185, "symmetry": "B2g", "relative_intensity": null, "raman_active": true, "kinetic_energy": "B 86%", "motion": "stretches B–O"}, {"frequency_cm-1": 1409, "symmetry": "B1g", "relative_intensity": null, "raman_active": true, "kinetic_energy": "B 71%, O 29%", "motion": "stretches B–O"}, {"frequency_cm-1": 1411, "symmetry": "B3u (∥ a)", "relative_intensity": 100, "raman_active": false, "kinetic_energy": "B 72%, O 28%", "motion": "stretches B–O"}, {"frequency_cm-1": 1415, "symmetry": "Au", "relative_intensity": null, "raman_active": false, "kinetic_energy": "B 71%, O 29%", "motion": "stretches B–O"}, {"frequency_cm-1": 1447, "symmetry": "B3g", "relative_intensity": null, "raman_active": true, "kinetic_energy": "B 71%, O 29%", "motion": "stretches B–O"}, {"frequency_cm-1": 1451, "symmetry": "B2u (∥ b)", "relative_intensity": 2, "raman_active": false, "kinetic_energy": "B 70%, O 30%", "motion": "stretches B–O"}, {"frequency_cm-1": 1482, "symmetry": "B1u (∥ c)", "relative_intensity": 2, "raman_active": false, "kinetic_energy": "B 70%, O 30%", "motion": "stretches B–O"}, {"frequency_cm-1": 1484, "symmetry": "Ag", "relative_intensity": null, "raman_active": true, "kinetic_energy": "B 70%, O 30%", "motion": "stretches B–O"}, {"frequency_cm-1": 1587, "symmetry": "B2g", "relative_intensity": null, "raman_active": true, "kinetic_energy": "B 70%, O 30%", "motion": "stretches B–O"}]}, "ground_state": {"method": "r²SCAN", "program": "dft", "energy_above_hull_meV_per_atom": 7, "magnetic_order": "none"}, "notes_on_the_results": {"notes": ["The second strongest line, at 1149 cm⁻¹, is 84% as strong as the strongest, so a small error could make them change places.", "The Born charges, as means over directions and each element's atoms, are 2.48 for Sr, 2.16 for B and −1.70 for O.", "The remaining notes are on the crystal's structure and ground state.", "The crystal lies 7 meV per atom above another structure of this formula, one built by analogy with a form of SrB₂S₄, in space group P2_1/c."]}, "run_times": {"this_property": ["r²SCAN DFPT Γ-point phonons, permittivity and Born charges with their ground state (28 atoms, 24 k-points, 24-point k-mesh for the density and further k-points of its own for the field's response): 5 s on one H100 GPU."]}}